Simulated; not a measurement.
{"material": "amorphous Si₁O₀.₄₄N₁.₀₄ on monolayer MoS₂", "family": "amorphous insulators on monolayer channels", "design": {"channel": "MoS2", "host": "Si", "guest": null, "share": 0.5, "nitrogen": 0.7}, "what": "band alignment of amorphous Si₁O₀.₄₄N₁.₀₄ and monolayer MoS₂, as the mean of 16 stacks", "method": "A stack is periodic, with one perfect trigonal prismatic sheet of 12 formula units between the two faces of a film of the insulator. The film was melted and quenched alone by the learned potential PET-MAD, with every mass set to 25 u, and four hydrogens on each face, which extra anions balance (two H₂O in an oxide). Restraints kept it within 21 Å, the anions apart, and each hydrogen on an anion near its face. That potential, with D3's dispersion, laid the sheet on the film and set the stack's height. Then r²SCAN+rVV10 relaxed its atoms for up to about eight steps at Γ, and r²SCAN at one other k-point lined up the sheet and the film's middle by the potentials at their atoms. The insulator's edges are medians over 5 cells of the glass alone, which PET-MAD quenched and r²SCAN relaxed. They are from PBE0 with 1/ε∞ of exact exchange, in one snapshot of PET-MAD's zero-point and 300 K vibrations. The sheet is cut from the 2H crystal, as r²SCAN+rVV10 relaxes that. Its edges are the free sheet's in HSE06, each moved as spin–orbit coupling moves r²SCAN's. The code is our DFT code, but for the crystal, the spin–orbit shifts and the glass's ε∞, which are VASP's. The optical permittivity is from r²SCAN in VASP.", "check_against_measurements": {"summary": "This method failed its check, against 20 barriers for holes by photoemission on MoS₂ and WS₂ of one or more layers. A change of insulator was 1.31 eV off (root mean square), where 0.5 was allowed and predicting no change gives 1.28. The values were 1.0 eV off, and the worst, one each of TiO₂ and ZnO, 2.5 eV. Three changes of channel on silica were 0.95 eV off, against 0.57. Six conduction edges by internal photoemission were from 0.4 eV too low to 1.4 eV too high. These figures are from before hydrogen was tethered to the anions in the melt. The channel's gap, which the barrier for electrons subtracts, is unchecked, as are the density, the permittivity and the bonds.", "properties": {}}, "caveats": ["The barriers rest on the dipoles of the film's faces, which the potential and the assumed amount of hydrogen set, and the standard errors leave that out. The potential feels no long-range field, and nothing keeps a film unpolarised. So a stack's barriers are for the film's middle, between faces whose own can differ by 2 eV. An insulator that is grown on a sheet may meet it quite differently, and its screening of the sheet's gap isn't included.", "A stack has a gap if r²SCAN gives it over 0.3 eV at its one k-point. The others are averaged in, and the mean is unsound if they are the majority.", "By our own rule, a cell is partly crystallised if its cations' strongest Bragg peak is over half a perfect crystal's. Glassy ones have 0.15 to 0.4 of it, and some lie between.", "The hybrid's gaps of these glasses can miss those of real films by about 2 eV either way. Silica's is 9.9 eV against a measured 8.9 (Afanas'ev and Stesmans, 2000).", "The quick quench leaves defects in some films, such as molecules of water, or silicon with under four anions."], "percent_of_stacks_with_a_gap": 43.75, "channel_gap_ev": 2.088, "values": {"electron_barrier_ev": null, "hole_barrier_ev": null, "insulator_gap_ev": 5.788, "density_g_cm3": 2.609, "optical_permittivity": 3.225}, "standard_errors_of_sampling": {"electron_barrier_ev": 0.267, "hole_barrier_ev": 0.173, "insulator_gap_ev": 0.233, "density_g_cm3": 0.05, "optical_permittivity": 0.064}, "standard_deviation_between_stacks_ev": 0.679, "with_the_glass_edges_from": {"r2scan": {"electron_barrier_ev": null, "hole_barrier_ev": null}, "hse06": {"electron_barrier_ev": null, "hole_barrier_ev": null}, "dielectric_dependent_pbe0_at_rest": {"electron_barrier_ev": null, "hole_barrier_ev": null}}, "partly_crystallised_but_counted_with_the_rest": {"stacks": "0 of 16", "cells_of_the_glass": "0 of 5"}, "estimate_for_four_sheets": {"how": "No such stack was calculated. Four free sheets' edges are placed by the potentials at their outermost sheet's atoms, in the monolayer's line-up. They are from a 6×6 k-mesh, which can widen the gap by about 0.1 eV.", "electron_barrier_ev": null, "hole_barrier_ev": null, "channel_gap_ev": 1.541}, "definitions": "The barrier for holes is the channel's valence edge less the insulator's, and that for electrons is the insulator's conduction edge less the channel's. By our own rule, the glass's valence edge passes over one filled level for every 20 anions, which in oxides usually puts it 0.2 to 0.7 eV under the highest, and with nitrogen can put it further. Its conduction edge passes over up to as many empty levels that are spread over fewer than ten atoms.", "notes_on_the_results": {"why_null": "Most of this design's stacks have no gap, so charge can cross their interfaces and pin the line-up. The mean barriers are left null, as are those of each stack with no gap."}, "run_times": ["r²SCAN and HSE06 on the channel in our DFT code, 2 runs (3 to 12 atoms): 8 to 30 s each on 16 vCPUs (AMD EPYC, Intel Xeon).", "melt, quench and vibrations of the glass with PET-MAD, 6 runs (129 atoms): 2,822 to 3,154 s each on 4 vCPUs (AMD EPYC).", "r²SCAN relaxation of the glass in our DFT code, 5 runs (129 atoms): 83 to 142 s each on 16 vCPUs (AMD EPYC, Intel Xeon).", "levels of the glass in our DFT code, once with HSE06 and twice with dielectric-dependent PBE0, 5 runs (129 atoms): 141 to 441 s each on 16 vCPUs (AMD EPYC, Intel Xeon).", "r²SCAN relaxation of the glass in our DFT code, with no result: 363 s on 16 vCPUs (Intel Xeon).", "melt and quench of the film with PET-MAD, 16 runs (150 atoms): 1,749 to 3,215 s each on 4 vCPUs (AMD EPYC).", "relaxation of the sheet on the film with PET-MAD and D3, 16 runs (186 atoms): 266 to 916 s each on 4 vCPUs (AMD EPYC, Intel Xeon).", "r²SCAN+rVV10 relaxation of the stack in our DFT code, 16 runs (186 atoms): 59 to 168 s each on 16 vCPUs (AMD EPYC)."]}